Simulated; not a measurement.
{"series": "Si(CH3)3(OH)*, on the clean faces of conductors", "what_changes": "the face", "about": "These values are gathered from the members' own records, and the series may have further members that aren't given here. A pair of members is compared in the methods that have both. The methods disagree on it if two put it in opposite orders, each by more than any stated margin, and it's otherwise too close to tell if one is within that margin. Signs are counted likewise. A percentage is null where the mean size is within the margin. Agreement between methods doesn't show that they're right.", "quantities": [{"quantity": "the energy of Si(CH3)3(OH)(g) → Si(CH3)3(OH)*, in eV", "methods_and_checks": ["Plane-wave PAW DFT. rev-vdW-DF2 made the structures and vibrations, from starts that learned potentials proposed, and r²SCAN+rVV10, optB88-vdW and RPBE are single points on those structures. optB88-vdW is close kin to rev-vdW-DF2, so their agreement shows little, and RPBE has no dispersion, so it binds large fragments too weakly. A star marks what is adsorbed. Each fragment is alone in its cell on a clean face, where a film that grows is crowded and rough. Energies are electronic, with no zero-point energy unless they say so. Against 9 binding energies of H, O and small molecules on Ru, Rh and Ir, derived from measurements, the mean absolute error was 0.33 eV (29% of the mean size) in rev-vdW-DF2, 0.49 (43%) in r²SCAN+rVV10, 0.33 (29%) in optB88-vdW and 0.29 (25%) in RPBE. In rev-vdW-DF2, all of them were too strong. RPBE's error is mostly that of NH₃ and two alkanes, which it binds too weakly or not at all. In rev-vdW-DF2, 7 differences between them of over 0.2 eV (0.61 on average) were 25% off, and 100% had the right sign. So rev-vdW-DF2 missed our pass mark (0.2 eV and 25%, with differences under 50% off and 85% right in sign). Trends between faces are barely tested. No measured case had a halogen, a precursor or a large ligand, or was on Mo or a compound."], "members": [{"member": "Mo(110)", "rev-vdW-DF2": -1.01, "r²SCAN+rVV10": -1.15, "optB88-vdW": -1.09, "RPBE": -0.13}, {"member": "Ru(0001)", "rev-vdW-DF2": -0.9, "r²SCAN+rVV10": -1.1, "optB88-vdW": -0.98, "RPBE": 0.08}, {"member": "W(110)", "rev-vdW-DF2": -1.06, "r²SCAN+rVV10": -1.23, "optB88-vdW": -1.13, "RPBE": -0.18}], "agreement": {"margin": 0.05, "all methods but RPBE": {"on_each_member's_sign": {"agree": 3, "disagree": 0}, "on_each_pair's_order": {"agree": 1, "disagree": 0, "too_close_to_tell": 2}}, "all methods": {"on_each_member's_sign": {"agree": 2, "disagree": 1}, "on_each_pair's_order": {"agree": 1, "disagree": 0, "too_close_to_tell": 2}}, "r²SCAN+rVV10 against rev-vdW-DF2": {"on_each_member's_sign": {"agree": 3, "disagree": 0}, "on_each_pair's_order": {"agree": 1, "disagree": 0, "too_close_to_tell": 2}, "mean_difference": -0.17, "mean_absolute_difference_as_percent_of_the_mean_size": 17.2, "mean_absolute_difference_in_changes_between_members_as_percent_of_their_mean_size": 37.5}, "optB88-vdW against rev-vdW-DF2": {"on_each_member's_sign": {"agree": 3, "disagree": 0}, "on_each_pair's_order": {"agree": 2, "disagree": 0, "too_close_to_tell": 1}, "mean_difference": -0.0767, "mean_absolute_difference_as_percent_of_the_mean_size": 7.7, "mean_absolute_difference_in_changes_between_members_as_percent_of_their_mean_size": 6.3}, "RPBE against rev-vdW-DF2": {"on_each_member's_sign": {"agree": 2, "disagree": 1}, "on_each_pair's_order": {"agree": 2, "disagree": 0, "too_close_to_tell": 1}, "mean_difference": 0.913, "mean_absolute_difference_as_percent_of_the_mean_size": 92.3, "mean_absolute_difference_in_changes_between_members_as_percent_of_their_mean_size": 62.5}}}]}